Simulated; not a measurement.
{"formula": "Ti7SiN8", "space_group": "Fm-3m", "property": "lattice thermal conductivity", "of": {"temperature_K": 600}, "method": {"name": "the phonons' Boltzmann equation with three-phonon, four-phonon and isotope scattering but none by electrons, and wave-like tunnelling between branches, on forces from r²SCAN", "program": "The DFT code, phono3py 4.13 and FourPhonon 1.3, with our own scripts for the force constants", "known_error": "In our test on six metals, against the lattice's part in published calculations that have the electrons' scattering, three came within 15% and three were about 2 to 4 times too high, and four carbides and nitrides that we checked for their high values were 4 to 9 times too high."}, "notes": ["The conductivity is the ordered model's. Scattering by disorder is left out, so the disordered alloy's may be several times lower, above all where it mixes unlike masses.", "The conductivity is a mean over directions, for the perfect lattice as it is at 0 K, whether or not that survives to this temperature.", "The force constants were fitted to the forces in 40 randomly displaced supercells, without the long-range forces of Born charges, which need a gap.", "In r²SCAN the crystal has no gap, or one of under 0.1 eV. Heat that electrons carry, which is most of a good metal's, is left out, and so is their scattering of phonons. In our test, InAs, InSb and black phosphorus, whose calculated gaps are under 0.1 eV, came within 13% of their measured conductivities. Cu, TiC and θ-TaN came within 15% of the lattice's part in published calculations that have that scattering, but W was 4 times as high. Al was about 2 to 3.5 times as high as published even without it. TiN, HfN, TaC and NbC, which were checked for their high values, were 4 to 9 times as high as published lattice parts.", "The strongest bonds set the cubic forces' share, which says little of a loosely held atom.", "The carriers' medians are weighted by the heat that each mode carries, and that of the free path needn't be the product of the other two. These medians follow whichever modes still carry the heat, so more scattering can raise them.", "Branches are counted from the lowest at each wavevector.", "The phonons' mesh has 343 wavevectors, and a listed mode's share of the heat is that of all its equivalent wavevectors together. The modes nearest Γ also stand for the longer waves that the mesh misses, so their shares, and those of the lowest frequencies, depend on the mesh.", "Tunnelling between branches is in the conductivity, and is left out of the shares of the heat and of the medians. Tunnelling isn't calculated again for any figure in grains, with one isotope or without four-phonon scattering.", "The grains' walls are taken to scatter every phonon.", "This cell is nearly made up of copies of a smaller one, whose branches it folds together, so tunnelling's share isn't settled. In our test, on structures that a learned potential relaxed and with its forces, practically pure MgO, Si and AlN in cells of 16 to 64 atoms got 11 to 25% less conductivity than in their own cells, and up to 22% of it counted as tunnelling, against under 1%.", "The heat capacity and the diffusivity too are the vibrations' alone.", "The supercells' electrons are smeared by 0.2 eV, which weakens any anomaly that comes from the Fermi surface.", "Wavevectors q are in the reciprocal axes of the conventional cell."], "caution": "Some of these results are doubtful; see the notes after them.", "values": {"conductivity_W_per_m_K": 8.4, "isotopically_pure_conductivity_W_per_m_K": 8.5, "conductivity_in_100_nm_grains_W_per_m_K": 5.4, "lattice_thermal_diffusivity_mm2_per_s": 2.1, "isochoric_heat_capacity_MJ_per_m3_K": 4.1, "heat_carriers": {"median_free_path_nm": 34, "median_speed_km_per_s": 5.2, "median_lifetime_ps": 5.8, "percent_of_heat_capacity_that_carries_half_the_heat": 0.37}, "frequency_below_which_heat_is_carried_cm-1": {"50%": 95, "90%": 175}, "percent_of_heat_by_frequency_cm-1": {"0 to 100": 51, "100 to 150": 31, "150 to 200": 10, "200 to 250": 3, "250 to 300": 3, "over 300": 3}, "percent_of_heat_by_branch": {"1": 32, "2": 21, "3": 38, "4": 0, "5": 0, "6": 0, "7 to 48": 9}, "modes_that_carry_the_most_heat": [{"branch": 3, "at": "q = (1/7, 1/7, 1/7)", "equivalent_wavevectors": 8, "frequency_cm-1": 91, "speed_km_per_s": 9.2, "lifetime_ps": 20, "percent_of_heat": 25.4}, {"branch": 1, "at": "q = (2/7, 2/7, 0)", "equivalent_wavevectors": 12, "frequency_cm-1": 86, "speed_km_per_s": 5.2, "lifetime_ps": 16, "percent_of_heat": 7.3}, {"branch": 2, "at": "q = (2/7, 0, 0)", "equivalent_wavevectors": 6, "frequency_cm-1": 62, "speed_km_per_s": 5.3, "lifetime_ps": 20, "percent_of_heat": 5.9}, {"branch": 1, "at": "q = (2/7, 0, 0)", "equivalent_wavevectors": 6, "frequency_cm-1": 62, "speed_km_per_s": 5.3, "lifetime_ps": 20, "percent_of_heat": 5.9}, {"branch": 3, "at": "q = (2/7, 2/7, 0)", "equivalent_wavevectors": 12, "frequency_cm-1": 148, "speed_km_per_s": 8.4, "lifetime_ps": 4.1, "percent_of_heat": 5.0}, {"branch": 1, "at": "q = (3/7, 1/7, 1/7)", "equivalent_wavevectors": 24, "frequency_cm-1": 104, "speed_km_per_s": 5.2, "lifetime_ps": 5.8, "percent_of_heat": 4.9}, {"branch": 2, "at": "q = (3/7, 1/7, 1/7)", "equivalent_wavevectors": 24, "frequency_cm-1": 106, "speed_km_per_s": 5.1, "lifetime_ps": 4.0, "percent_of_heat": 3.3}, {"branch": 1, "at": "q = (4/7, 2/7, 0)", "equivalent_wavevectors": 24, "frequency_cm-1": 132, "speed_km_per_s": 4.5, "lifetime_ps": 5.7, "percent_of_heat": 3.3}], "heat_capacity_weighted_anharmonic_linewidth_percent_of_frequency": 6.1, "cubic_forces_at_classical_thermal_displacements_percent_of_harmonic": 19, "four_phonon_percent_of_heat_carrying_phonons_scattering": 7, "tunnelling_percent_of_conductivity": null}, "structure": {"cell": {"a": 8.403}, "sites": [["Ti", "4a", 0, 0, 0], ["Ti", "24d", 0, 0.25, 0.25], ["Si", "4b", 0.5, 0.5, 0.5], ["N", "8c", 0.25, 0.25, 0.25], ["N", "24e", 0.2688, 0, 0]], "relaxed_in": "r²SCAN", "starting_structure": "an ordered model of a disordered alloy, made by putting other elements into a structure from the Materials Project or the Crystallography Open Database and relaxing it with the learned potential PET-OMat"}, "ground_state": {"method": "r²SCAN", "program": "dft", "energy_above_hull_meV_per_atom": 175, "magnetic_order": "none"}, "notes_on_the_results": {"notes": ["The conductivity would be 8% higher without four-phonon scattering, and unchanged in the relaxation-time approximation.", "Our own correction for the longest sound waves, which phono3py's mesh samples poorly, gives 20% of the conductivity.", "At 600 K its phonons are strongly damped. Heat then also shifts their frequencies, which is left out, and can change the value by a third or more.", "A separate calculation of its harmonic spectrum, by frozen waves, found no imaginary mode at its own wavevectors."]}, "run_times": {"this_property": ["Drawing of randomly displaced supercells: 1 s on 4 vCPUs (AMD EPYC).", "r²SCAN single point, 44 runs: from 16 s (48 atoms, 45 k-points) to 85 s (80 atoms, 4×4×4 k-mesh) on 16 vCPUs (AMD EPYC), summing to 30 min.", "phono3py and FourPhonon, phonon Boltzmann transport with three-phonon scattering and randomly sampled four-phonon processes, after a fit of force constants to given forces (16 atoms, 343 three-phonon q-points): 47 s on 16 vCPUs (AMD EPYC).", "Together these used 8.2 vCPU-hours."]}}